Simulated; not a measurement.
{"formula": "KV2O4(IO3)3", "space_group": "Ima2", "property": "relaxed structure and ground state", "method": {"name": "r²SCAN+D4", "program": "dft", "in_general": "The crystal is relaxed with density functional theory in a plane-wave PAW code, using r²SCAN+D4, with spin. That is r²SCAN, a meta-GGA functional, with the D4 correction for dispersion forces. DFT starts from a learned potential's guess (PET-MAD or PET-OMat) where that lies near the starting structure, and from the starting structure too where the guess goes far. A few collinear magnetic orders are tried wherever a moment survives, and the relaxation keeps the starting symmetry unless such an order lowers it. All this is at 0 K, for perfectly ordered crystals, without zero-point energy, spin–orbit coupling or a Hubbard U. D4 adds an attraction between pairs of atoms, whose strength goes by their elements, their numbers of neighbours and their estimated charges, and a term for triples. For many elements the pairs' strength can change abruptly with the number of neighbours, which put steps of up to 40 meV per atom in the energies of their measured crystals as we scaled the cells. Such steps turned up with Be, Na, Mg, K, Ca, Cr, Mn, Fe, Co, Ni, Rb, Sr, Tc, Ru, Pd, In, Sn, Cs, Ba, Eu, Re, Os, Tl and Pb, though seldom with some of them. Smaller ones, of up to about 7 meV per atom, also turned up with some of the other elements, most often Mo and W."}, "notes": ["The dispersion term of r²SCAN+D4 can change abruptly with an atom's number of neighbours. As we scaled measured crystals' cells, this put steps of up to 12 meV per atom in the energies of some with K. We didn't check this crystal or its elements' references for such a step. One could make its cell and energy wrong."], "values": {"volume_Å3_per_atom": 14.75, "density_g_per_cm3": 4.32, "formation_energy_eV_per_atom": -1.301, "band_gap_eV": 1.82, "least_direct_gap_eV": 1.82, "magnetic_order": "none"}, "structure": {"cell": {"a": 13.774, "b": 10.168, "c": 8.003}, "sites": [["K", "4b", 0.25, 0.1078, -0.0008], ["V", "8c", 0.1288, 0.0177, 0.4597], ["I", "4b", 0.25, 0.7212, 0.2181], ["I", "8c", 0.0106, 0.2474, 0.2242], ["O", "4a", 0, 0, 0.5082], ["O", "4b", 0.25, 0.5191, 0.8797], ["O", "4b", 0.25, 0.653, 0.4242], ["O", "8c", 0.041, 0.1546, 0.9017], ["O", "8c", 0.0993, 0.1096, 0.2539], ["O", "8c", 0.0975, 0.6605, 0.8007], ["O", "8c", 0.1499, 0.6161, 0.1349], ["O", "8c", 0.1531, 0.1439, 0.5747]], "relaxed_in": "r²SCAN+D4", "starting_structure": "a measured one from the Crystallography Open Database", "before_relaxation": {"space_group": "Ima2", "cell": {"a": 14.136, "b": 10.201, "c": 8.064}, "sites": [["K", "4b", 0.25, 0.1102, 0], ["V", "8c", 0.1285, 0.0163, 0.4576], ["I", "4b", 0.25, 0.7178, 0.2138], ["I", "8c", 0.0088, 0.2446, 0.2306], ["O", "4a", 0, 0, 0.5167], ["O", "4b", 0.25, 0.5158, 0.8722], ["O", "4b", 0.25, 0.6489, 0.4195], ["O", "8c", 0.0384, 0.1574, 0.9034], ["O", "8c", 0.0968, 0.111, 0.2551], ["O", "8c", 0.0973, 0.6564, 0.8021], ["O", "8c", 0.1522, 0.6196, 0.1287], ["O", "8c", 0.1542, 0.1411, 0.5747]]}}, "measured": ["Measured at an unlisted temperature: a = 14.136 Å, b = 10.201 Å and c = 8.064 Å (Sun et al., Journal of the American Chemical Society, 2011; COD 4105915). The relaxed volume is 3.6% smaller. In the measured cell, the relaxed fractional coordinates put every atom within 0.07 Å of its measured place."], "notes_on_the_results": {"notes": ["Relaxed KV₂O₄(IO₃)₃: space group Ima2, 38 atoms in the primitive cell, 14.75 Å³ per atom, 4.32 g/cm³", "Neighbours: K has 8 O at 2.72 to 3.31 Å [2 more O at 3.67 Å]. V has 6 O (1 at 1.61, 4 at 1.83 to 1.98 and 1 at 2.26 Å) [VO₆ octahedron, uneven bonds, angles 79 to 100°]. I1 and I2 have 3 O at 1.78 to 1.87 Å [IO₃ trigonal pyramid]. O1 has 2 V at 1.83 Å (155° apart). O2 has 2 V at 1.83 Å (132° apart) and 1 K at 3.31 Å. O3 and O4 have 1 I at 1.78 to 1.79 Å and 1 K at 2.72 to 3.02 Å. O5 has 1 I at 1.87 Å, 1 V at 1.94 Å (I–O–V 127°) and 1 K at 2.91 Å. O6 has 1 I at 1.84 Å and 1 V at 2.26 Å (I–O–V 137°). O7 has 1 I at 1.87 Å and 1 V at 1.98 Å (I–O–V 139°). O8 has 1 V at 1.61 Å and 1 K at 2.92 Å. The shortest V–V distance is 3.34 Å.", "Formation energy: −1.301 eV per atom, from bcc K (space group Im-3m), bcc V (space group Im-3m), solid I₂ (space group Cmce) and O₂ molecules.", "Magnetism: no moments survive from a start with parallel spins.", "Band gap (r²SCAN+D4): 1.82 eV, direct, at the zone-boundary point k = (1, 0, 0). Here k is in the reciprocal axes of the conventional cell."]}, "run_times": {"this_calculation": ["The learned potential PET-OMat, first guess at the structure, which DFT may not use (38 atoms): 9 s on 4 vCPUs (Intel Xeon).", "r²SCAN+D4 single point, 2 runs (38 atoms): 20 s (3×3×3 k-mesh, spin-polarised) and 42 s (72 k-points) on 16 vCPUs (AMD EPYC).", "r²SCAN+D4 relaxation (38 atoms, 3×3×3 k-mesh, 8 steps): 24 s on 16 vCPUs (AMD EPYC).", "r²SCAN+D4 single point with band energies, 2 runs (38 atoms, 3×3×3 k-mesh): 21 s (bands at 35 k-points) and 23 s (bands at 4 k-points) on 16 vCPUs (AMD EPYC).", "Together these used 35 vCPU-minutes."]}}